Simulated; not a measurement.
{"formula": "As2S3", "space_group": "P2_1/c", "property": "sound speeds, the Debye temperature, and rough estimates of the thermal conductivity", "method": {"name": "Christoffel's equation for sound, starting from the crystal as relaxed in vdW-DF3-opt2", "program": "VASP 6.6.1", "run_in": "vdW-DF3-opt2", "by_quantity": ["Debye temperature, longitudinal speed of sound, transverse speed of sound: vdW-DF3-opt2, from the elastic constants"], "in_general": "The elastic constants, from strained cells in the ground state's own method, give the speeds and the Debye temperature. Cahill's model gives the conductivity of a glass, and Slack's formula a rough one for the crystal, with no scattering calculated and the anharmonicity guessed from Poisson's ratio. In our test on 51 measured crystals, with r²SCAN's elastic constants, Slack's was typically off by a factor of 2.6, either way. The ground state's own program gives the stresses. Our own scripts fit the elastic constants to them, and apply the published formulas."}, "values": {"longitudinal_sound_speed_of_a_polycrystal_in_km/s": 3.44, "shear_sound_speed_of_a_polycrystal_in_km/s": 2.07, "Debye_mean_of_the_sound_speeds_in_km/s": 2.14, "highest_sound_speed_in_any_direction_in_km/s": 5.39, "lowest_sound_speed_in_any_direction_in_km/s": 1.27, "acoustic_impedance_of_a_polycrystal_in_MRayl": 12.4, "Debye_temperature_from_the_elastic_constants_in_K": 226, "least_lattice_thermal_conductivity_at_300_K_by_Cahill's_model_in_W/(m_K)": 0.51, "lattice_thermal_conductivity_at_300_K_by_Slack's_formula_in_W/(m_K)": 1.3}, "structure": {"cell": {"a": 4.112, "b": 9.485, "c": 12.275, "beta": 109.14}, "sites": [["As", "4e", 0.1105, 0.3097, 0.2372], ["As", "4e", 0.3843, 0.1773, 0.0129], ["S", "4e", 0.0702, 0.7038, 0.1209], ["S", "4e", 0.1633, 0.0972, 0.1539], ["S", "4e", 0.3925, 0.6168, 0.8996]], "relaxed_in": "vdW-DF3-opt2", "starting_structure": "a measured one from the Crystallography Open Database"}, "notes_on_the_results": {"notes": ["Sound, from the elastic constants by VASP's vdW-DF3-opt2: in a polycrystal 3.44 km/s lengthwise and 2.07 in shear, from a bulk modulus of 22.1 GPa, a shear modulus of 15.6 GPa and a density of 3.61 g/cm³. Its acoustic impedance is 12.4 MRayl.", "The three waves' speeds in km/s are 2.92, 2.80 and 1.31 along a; 3.07, 1.98 and 1.27 along b; 5.29, 2.73 and 1.80 along c. Over all directions they range from 1.27 to 5.39.", "Debye temperature: 226 K, from a mean speed of 2.14 km/s, which is over the single crystal's directions and weights the slowest waves most.", "Cahill's model gives 0.51 W/(m K) at 300 K for the conductivity that its lattice would have as a glass, which is roughly the least that it could have.", "Slack's formula gives 1.3 W/(m K) at 300 K, for 20 atoms in the primitive cell and a Grüneisen parameter of 1.34, which is only guessed from Poisson's ratio, 0.21. No scattering of phonons was calculated."]}, "run_times": {"this_calculation": ["The learned potential PET-OMat, finite-difference Hessian to precondition DFT's relaxation, 9 runs (20 atoms): 11 to 14 s each on 4 vCPUs (AMD EPYC), summing to 1.9 min.", "VASP, vdW-DF3-opt2 relaxation in a fixed cell for the elastic constants, 9 runs (20 atoms, 48 k-points): from 3.3 min (2 steps) to 8.7 min (3 steps) on 32 vCPUs, summing to 48 min.", "Together these used 26 vCPU-hours."]}}